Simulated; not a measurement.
{"formula": "Rb2Nb3Br9", "space_group": "C2/m", "property": "orbital make-up of the electronic states", "method": {"name": "r²SCAN+rVV10, with Löwdin's projections of the states", "program": "our DFT code", "known_error": "In our tests on 61 crystals, our DFT code and VASP agreed within 0.05 eV on a centre and 1 point on a share nine times in ten, but another choice of orbitals often changes a share by 10 to 60% of itself, and typically moves a centre by 0.1 eV, or by 0.3 for an early metal's d and 0.7 for a metal's p."}, "notes": ["Our DFT code projects the states on free atoms' orbitals, made orthogonal by Löwdin's method, and our own script averages over energy, so counts and shares are approximate.", "A shell's centre is the mean energy of the middle 80% of its filled states, over all its element's atoms, and its marks are the means around their 10% and 90% points. Its count includes its share of the bonds, so a formally empty shell has one too.", "Energies are from the valence-band top, and states are counted down to −17 eV. A shell may have gaps between its marks, so its centre is a mean and needn't be a level. Weight in a distant band can pull a mark far out, and the centre too.", "The shares of the highest filled and the lowest empty state are means over any states that are degenerate with them. Those within 0.3 eV can differ, since a flatter band nearby can outweigh that state.", "The rest of the states lies in shells that aren't named, such as most elements' outer s, or in no orbital, as between the atoms. Most metals' empty p shells aren't projected on, so their neighbours' counts and shares take in part of that weight.", "These states are calculated without spin–orbit coupling, which would split Br 4p and Rb 4p.", "The remaining notes are on the crystal's structure and ground state.", "The gap of a halide in r²SCAN+rVV10 is typically 25 to 35% too narrow, by our tests."], "values": {"filled_shells": {"Rb 4p": {"electrons_per_atom": 6.0, "centre_eV": -10.82, "lower_mark_eV": -10.9, "upper_mark_eV": -10.7}, "Nb 4d": {"electrons_per_atom": 4.0, "centre_eV": -2.74, "lower_mark_eV": null, "upper_mark_eV": -0.7}, "Br 4p": {"electrons_per_atom": 5.4, "centre_eV": -3.45, "lower_mark_eV": -5.2, "upper_mark_eV": -1.7}}, "shares_within_0.3_eV_of_the_valence_band_top_percent": {"Nb 4d": 61, "Br 4p": 34, "the rest": 5}, "shares_within_0.3_eV_of_the_conduction_band_bottom_percent": {"Nb 4d": 78, "Br 4p": 18, "the rest": 4}, "shares_of_the_highest_filled_state_percent": {"Nb 4d": 61, "Br 4p": 35, "the rest": 4}, "shares_of_the_lowest_empty_state_percent": {"Nb 4d": 74, "Br 4p": 21, "the rest": 6}}, "structure": {"cell": {"a": 11.331, "b": 16.462, "c": 10.247, "beta": 118.57}, "sites": [["Rb", "8j", 0.0946, 0.1526, 0.3284], ["Nb", "4i", 0.4022, 0, 0.1303], ["Nb", "8j", 0.1315, 0.4102, 0.1369], ["Br", "4g", 0, 0.2796, 0], ["Br", "4i", 0.1734, 0, 0.6627], ["Br", "4i", 0.2694, 0, 0.2995], ["Br", "8j", 0.0419, 0.3898, 0.3256], ["Br", "8j", 0.1913, 0.212, 0.6801], ["Br", "8j", 0.2209, 0.1113, 0.9928]], "relaxed_in": "r²SCAN+rVV10", "starting_structure": "a calculated one from the Materials Project"}, "ground_state": {"method": "r²SCAN+rVV10", "program": "our DFT code", "energy_above_hull_meV_per_atom": 0, "magnetic_order": "none"}, "notes_on_the_results": {"notes": ["Part of Nb 4d lies far down, among the s bands, which pull its lower mark down to −7.3 eV, so that isn't given as a value.", "The highest energy at which Rb 4p holds most of the states is −10.66 eV, and the next band begins 4.50 eV above that."]}, "run_times": {"this_property": ["Our DFT code, r²SCAN+rVV10 single point with density of states (28 atoms, 3×3×3 k-mesh, 7×7×7 k-mesh for the density of states): 2.7 min on 16 vCPUs (Intel Xeon)."]}}